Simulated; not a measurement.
{"formula": "Sc8P3NS3", "space_group": "R-3m", "property": "relaxed structure and formation energy", "method": {"name": "r²SCAN", "program": "dft", "known_error": "On compounds other than oxides and halides in our tests, it missed measured formation enthalpies by 0.06 eV per atom and volumes by 1.6% on average. Its competing phases and elements may have used any of our builds. Put on one zero, their energies agreed within 0.13 meV per atom in nine of ten, but about one magnetic run in fifty ended in another state."}, "notes": ["A learned potential took the relaxation's first steps, and DFT finished it. No distortion of lower symmetry was looked for, except any that an order of spins or orbitals brings, so the crystal may be unstable against one.", "The hull is built from a list of measured and predicted phases of these elements, in the same method. Most of those were relaxed by a learned potential and then loosely by DFT, which in a few left the potential's cell as it was.", "In our tests the cohesive energies of 22 transition metals missed by 0.4 eV per atom on average, and a compound carries its elements' errors in proportion.", "The states at the Fermi level are averaged over about 0.1 eV.", "A label such as Sc1 counts that element's sites, in the structure's order.", "Our list of phases has no other structure of this formula, so none was compared."], "values": {"formation_energy_eV_per_atom": -1.786, "energy_above_hull_meV_per_atom": 80, "cohesive_energy_eV_per_atom": 5.52, "band_gap_eV": 0.0, "states_at_fermi_level_per_eV_per_atom": 0.52, "unenhanced_sommerfeld_coefficient_mJ_per_K2_per_mol_of_atoms": 1.23, "density_g_per_cm3": 3.38, "volume_Å3_per_atom": 18.44, "magnetic_order": "none", "dimensions_of_bonding": 3, "is_polar": false, "nearest_neighbours_Å": {"Sc–N": 2.32, "Sc–P": 2.55, "Sc–S": 2.62}, "neighbours": {"Sc1": "3 P at 2.55 Å, 3 S at 2.62 Å and 12 Sc (3 at 3.60, 6 at 3.66 and 3 at 3.74 Å) [ScP₃S₃ octahedron]", "Sc2": "1 N at 2.32 Å, 2 P at 2.58 Å, 2 S at 2.62 Å and 8 Sc at 3.25 to 3.74 Å", "P": "6 Sc (2 at 2.55 and 4 at 2.58 Å)", "N": "6 Sc at 2.32 Å", "S": "6 Sc at 2.62 Å"}, "lowest_mixture_of_other_formulas": [{"formula": "Sc2PS", "space_group": "R-3m", "share_of_atoms": 0.8, "formation_energy_eV_per_atom": -1.966, "structure_is_by_analogy": true}, {"formula": "Sc6N5", "space_group": "C2/m", "share_of_atoms": 0.147, "formation_energy_eV_per_atom": -2.002, "structure_is_from": "Alexandria"}, {"formula": "Sc", "share_of_atoms": 0.053}], "energy_above_that_mixture_meV_per_atom": 80}, "structure": {"cell": {"a": 7.306, "c": 17.952}, "sites": [["Sc", "6c", 0, 0, 0.2468], ["Sc", "18h", 0.1504, 0.8496, 0.5735], ["P", "9d", 0.5, 0, 0.5], ["N", "3b", 0, 0, 0.5], ["S", "9e", 0.5, 0, 0]], "relaxed_in": "r²SCAN", "before_relaxation": {"source": "a calculated one from the Alexandria database", "space_group": "R-3m", "cell": {"a": 7.323, "c": 17.994}, "sites": [["Sc", "6c", 0, 0, 0.2468], ["Sc", "18h", 0.1497, 0.8503, 0.5733], ["P", "9d", 0.5, 0, 0.5], ["N", "3b", 0, 0, 0.5], ["S", "9e", 0.5, 0, 0]]}}, "notes_on_the_results": {"notes": ["Through its 3 P and 3 S, Sc1 shares edges with 12 Sc, and corners with 6 Sc (Sc–P/S–Sc 180°). Through its 2 P, 1 N and 2 S, Sc2 shares edges with 8 Sc, and corners with 9 Sc (Sc–P/S/N–Sc 102 to 180°).", "The formation energy is relative to hcp Sc (ferromagnetic in r²SCAN, unlike the real metal; the moments lower that metal by about 40 meV per Sc atom), black P (measured enthalpies usually start from red P or else from white P, which lies higher), N₂ molecules and orthorhombic S₈.", "No lower state came from starting with parallel or opposed spins."]}, "run_times": {"relaxation_and_ground_state": ["The learned potential PET-MAD, first guess at the structure, which DFT may not use (15 atoms): 11 s on 4 vCPUs (Intel Xeon).", "r²SCAN single point, 7 runs (15 atoms): from 12 s (5×5×5 k-mesh, light settings) to 44 s (5×5×5 k-mesh, spin-polarised, light settings) on 4 vCPUs (Intel Xeon), summing to 3.0 min.", "r²SCAN single point, 5 runs: from 9 s (15 atoms, 5×5×5 k-mesh, spin-polarised, light settings) to 64 s (30 atoms, 64 k-points, spin-polarised, light settings) on 16 vCPUs, summing to 2.7 min.", "r²SCAN relaxation (15 atoms, 5×5×5 k-mesh, 4 steps): 14 s on 16 vCPUs (AMD EPYC).", "r²SCAN single point with band energies (15 atoms, 196 k-points, bands at 101 k-points): 18 s on 16 vCPUs (Intel Xeon).", "Together these used 64 vCPU-minutes."]}}